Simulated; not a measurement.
{"formula": "Li4WO5", "space_group": "P-1", "property": "spin–orbit splittings at the band edges", "method": {"name": "r²SCAN with spin–orbit coupling", "program": "dft", "known_error": "In our tests on 11 semiconductors with no atom heavier than tellurium, r²SCAN's split-off energies were typically 5% under the measured ones (in Carrier and Wei, arXiv:cond-mat/0403409), while its gaps are usually too narrow, and its spin splittings have had only one test against measurement (Sakano et al., arXiv:1205.3005)."}, "notes": ["The bands, and so the gap, were made self-consistent with spin–orbit coupling, with no atom moved.", "The crystal has an inversion, which with time reversal keeps every level twofold, so no band's spins are split.", "Coordinates of k are in the reciprocal axes of the conventional cell.", "The remaining notes are on the crystal's structure and ground state.", "In a wide-gap oxide of Ti, V, Nb, Ta, Mo or W, the gap in r²SCAN is typically 0 to 15% below the measured edge of absorption, by our tests."], "caution": "The crystal's structure or ground state is in some doubt; see the notes after the results.", "values": {"r²SCAN_gap_without_the_coupling_eV": 3.98, "r²SCAN_gap_with_the_coupling_eV": 3.91, "valence_top_at": "near k = (0.16, 0.45, −0.03)", "conduction_bottom_at": "near k = (0.31, −0.46, 0.32)", "valence_spin_splitting_meV": 0, "valence_spin_splitting_coefficient_α_eV_Å": 0, "conduction_spin_splitting_meV": 0, "conduction_spin_splitting_coefficient_α_eV_Å": 0}, "measured": ["Measured: band gap 4.12 eV (powder, UV-Vis diffuse reflectance).", "Measured: optical gap 4.12 eV (powder, absorption onset in UV-Vis diffuse reflectance)."], "structure": {"cell": {"a": 5.059, "b": 5.094, "c": 7.703, "alpha": 108.5, "beta": 101.8, "gamma": 101.29}, "sites": [["Li", "1a", 0, 0, 0], ["Li", "1f", 0.5, 0, 0.5], ["Li", "2i", 0.0703, 0.1929, 0.6977], ["Li", "2i", 0.1945, 0.3846, 0.3893], ["Li", "2i", 0.2788, 0.5965, 0.0982], ["W", "2i", 0.3917, 0.7795, 0.7821], ["O", "2i", 0.0737, 0.6094, 0.8451], ["O", "2i", 0.1663, 0.8118, 0.5722], ["O", "2i", 0.2779, 0.0107, 0.249], ["O", "2i", 0.3684, 0.1752, 0.9583], ["O", "2i", 0.4494, 0.4313, 0.664]], "relaxed_in": "r²SCAN", "starting_structure": "a calculated one from the Open Quantum Materials Database"}, "ground_state": {"method": "r²SCAN", "program": "dft", "energy_above_hull_meV_per_atom": 0, "magnetic_order": "none"}, "notes_on_the_results": {"notes": ["Without the coupling, neither edge is a threefold level that lies clear of the other bands, so no split-off energy is given.", "The remaining notes are on the crystal's structure and ground state.", "Learned potentials relaxed some other structures of this formula and put them higher, and DFT didn't calculate them, so one may still be lower."]}, "run_times": {"this_property": ["r²SCAN+SOC single point with band energies (20 atoms, 72 k-points, with a search for the band edges over many further k-points): 18 s on 16 vCPUs (AMD EPYC)."]}}